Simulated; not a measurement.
{"formula": "La2PdAu3Si4", "space_group": "P-4m2", "property": "optical response and colour of a metal", "method": {"name": "r²SCAN", "program": "dft", "known_error": "In our tests on 21 metals, its reflectance near 633 nm missed the measured one by 4 percentage points in the median, but by 19 to 28 in copper, TiN and AuAl₂, and in an earlier test by 38 in VN."}, "notes": ["The spectrum is that of independent particles, without local fields or spin–orbit coupling. The free electrons' damping isn't calculated, but taken as 0.1 eV. The transitions between bands are smeared by 0.1 eV, and their lifetimes, which would smooth peaks and dips, are left out.", "A reflectance is a flat surface's at normal incidence, and the colour is that of its mirror reflection in daylight. They and ε are means over polarisations. The film is free-standing and has that mean ε, and the sunlight is AM1.5G. The sphere is far smaller than the wavelength, and a value for a range is a mean over photon energy. The dip is the lowest clear local minimum from 390 to 750 nm, and its place is only rough.", "r²SCAN puts the filled d bands of Au too high, so any transitions from them begin too low, in a true metal by some tenths of an eV. r²SCAN misplaces the f levels of La, so the transitions from or to them are unreliable.", "The lowest plasmon is taken as the first energy at which ε₁ rises through zero with an ε₂ under 2, or under 5 if that zero is sharp. The strongest peak of energy loss can lie far higher. Over 8 eV ε₁ often grazes zero, so the plasmon can be many eV wide, and another zero could have counted. Its energy hasn't been tested against measurement."], "values": {"unscreened_plasma_energy_of_free_electrons_eV": 4.24, "least_unscreened_plasma_energy_over_polarisations_eV": 2.92, "polarisation_of_plasmon_and_onset": "across c", "lowest_plasmon_eV": 13.72, "interband_onset_eV": null, "reflectance_percent": {"450 nm": 51, "550 nm": 50, "633 nm": 49, "650 nm": 48}, "permittivity_at_633_nm": {"ε1": 4.0, "ε2": 19}, "dip_in_reflectance": {"wavelength_nm": 720, "reflectance_percent": 45}, "interband_ε2": {"0.5 eV": 49, "0.75 eV": 28, "1 eV": 24, "1.25 eV": 20, "1.5 eV": 15, "2 eV": 19, "3 eV": 12, "5 eV": 7.3}, "colour_CIELAB": {"L*": 76, "a*": -1, "b*": -1, "C*": 1}, "sunlight_absorbed_by_an_opaque_piece_percent": 44, "daylight_through_a_10_nm_film_percent": 24, "width_of_hyperbolic_range_eV": 0.0, "absorption_of_a_small_sphere_in_water_um2_per_um3": {"400 to 700 nm": 16, "700 to 1350 nm": 7.5}, "mean_interband_ε2_from_800_to_2500_nm": 25}, "structure": {"cell": {"a": 4.382, "c": 10.095}, "sites": [["La", "2g", 0, 0.5, 0.2503], ["Pd", "1a", 0, 0, 0], ["Au", "1b", 0.5, 0.5, 0], ["Au", "2g", 0, 0.5, 0.624], ["Si", "1c", 0.5, 0.5, 0.5], ["Si", "1d", 0, 0, 0.5], ["Si", "2g", 0, 0.5, 0.8735]], "relaxed_in": "r²SCAN", "starting_structure": "a calculated one from the Alexandria database"}, "ground_state": {"method": "r²SCAN", "program": "dft", "energy_above_hull_meV_per_atom": 36, "magnetic_order": "none"}, "notes_on_the_results": {"notes": ["The free electrons' plasma energy is 4.24 eV (4.8 across c and 2.9 along c). The plasmon is given for light polarised across c, where the crystal conducts best. That polarisation's ε₁ first rises through zero at 1.56 eV, but with an ε₂ of 16 that is too damped to count as a plasmon. The lowest zero that is sharp, or has little loss, is the plasmon at 13.72 eV.", "Up to 8 eV, the mean ε₂ of the transitions between bands has a local peak of 18 at 2.1 eV. For light polarised across c, the ε₂ of the transitions between bands is already over 1 at 0.3 eV, the lowest energy that is looked at, so no onset is given. A clear window, in which it stays under 1 just above the plasmon, is looked for only where the plasmon lies under 5 eV.", "At 633 nm, depending on the polarisation, it reflects 52% across c and 45% along c, a contrast of 7 points.", "Between 0.5 and 5 eV, a small sphere of it in water absorbs with its most prominent peak at 1.60 eV, where its cross-section for each volume is 11 μm² per μm³ and ε is −0.89 + 12i for the polarisation that absorbs most. By 5 eV that cross-section has risen further, to 66. The sphere's plasmon needs ε₁ near −3.5 and a small ε₂.", "From 2.37 eV to 4.65 eV, ε₁ is negative for one polarisation and positive for another, and that is the widest of several such stretches. But to count as hyperbolic it has to be larger in size than ε₂ in both, and no such range is 0.05 eV wide. Within that stretch it comes nearest at 2.60 eV, where ε is −3.4 + 17i across c and 2.8 + 14i along c."]}, "run_times": {"this_property": ["r²SCAN single point with independent-particle optics (10 atoms, 294 k-points, 147-point k-mesh for the optics, 144 bands, k·p interpolation between the k-points): 68 s on 4 vCPUs (AMD EPYC)."]}}